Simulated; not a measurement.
{"formula": "MgHfSe3", "space_group": "Cmc2_1", "property": "electric field gradients and quadrupole couplings", "method": {"name": "r²SCAN+rVV10", "program": "dft", "known_error": "In our tests on 74 crystals, 83 quadrupole couplings of various elements lay typically 10% from the measured ones, and within 25% four times in five, though small ones can be far off."}, "notes": ["The gradients are for atoms at rest. Vzz is the tensor's principal value of largest size. A coupling is the size of eQVzz/h, for the isotope's tabulated quadrupole moment Q (Stone, IAEA, INDC(NDS)-0833, 2021). A site's number counts its element's sites in the structure's order.", "Spin–orbit coupling is left out, which can move the gradients at and beside Hf. In our tests it moved some heavy elements' by next to nothing, and Bi's in Bi₂Se₃ by over half.", "The remaining notes are on the crystal's structure and ground state.", "The gap in r²SCAN+rVV10 is typically 20 to 30% too narrow, by our tests."], "values": {"sites": {"Mg": {"Vzz_1e21_V_per_m2": 0.58, "asymmetry": 0.27, "Vzz_axis": "at 62° to its shortest bond (to Se)", "isotope": "25Mg", "quadrupole_coupling_size_MHz": 2.78, "highest_NQR_line_MHz": 0.823}, "Hf": {"Vzz_1e21_V_per_m2": 5.87, "asymmetry": 0.07, "isotope": "177Hf", "quadrupole_coupling_size_MHz": 478, "highest_NQR_line_MHz": 102}, "Se1": {"Vzz_1e21_V_per_m2": 2.2, "asymmetry": 0.74}, "Se2": {"Vzz_1e21_V_per_m2": -4.73, "asymmetry": 0.15}, "Se3": {"Vzz_1e21_V_per_m2": -5.07, "asymmetry": 0.7}}}, "structure": {"cell": {"a": 3.818, "b": 19.094, "c": 6.702}, "sites": [["Mg", "4a", 0, 0.154, 0], ["Hf", "4a", 0, 0.3443, 0.0348], ["Se", "4a", 0, 0.0911, 0.3485], ["Se", "4a", 0, 0.2498, 0.6746], ["Se", "4a", 0, 0.418, 0.3398]], "relaxed_in": "r²SCAN+rVV10", "starting_structure": "a calculated one from the Alexandria database"}, "ground_state": {"method": "r²SCAN+rVV10", "program": "dft", "energy_above_hull_meV_per_atom": 101, "magnetic_order": "none"}, "run_times": {"this_property": ["r²SCAN+rVV10 single point with electric field gradients (10 atoms, 200 k-points): 37 s on 4 vCPUs (AMD EPYC)."]}}